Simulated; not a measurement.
{"formula": "RbAgSnTe3", "space_group": "P2_1/m", "property": "plasma frequency and Fermi velocity", "method": {"name": "r²SCAN+rVV10", "program": "The DFT code and BoltzTraP2 26.3.1", "known_error": "In our tests on 28 metals, its plasma frequencies missed the measured ones by 13% in the median and were mostly too high, most of all in the magnets Fe and FeSn, at 1.7 and 2.6 times the measured."}, "notes": ["The sums over the Fermi surface are at 300 K, without spin–orbit coupling. The plasma frequency is Drude's, unscreened. All electrons are taken to have one mean free path λ, which isn't calculated. Correlations that make electrons heavier are left out.", "The remaining notes are on the crystal's structure and ground state.", "r²SCAN+rVV10 puts Cu's and Ag's filled d levels too high, so such a compound's gap is typically 0.6 to 1.1 eV too narrow, and can close."], "caution": "Some of these results are doubtful; see the notes after them.", "values": {"plasma_frequency_eV": 0.55, "rms_fermi_velocity_1e5_m_per_s": 2.62, "resistivity_times_mean_free_path_1e-16_ohm_m2": 491, "lowest_plasma_frequency_eV": 0.2, "highest_plasma_frequency_eV": 0.82, "resistivity_times_mean_free_path_along_best_axis_1e-16_ohm_m2": 228, "resistivity_times_mean_free_path_along_worst_axis_1e-16_ohm_m2": null}, "structure": {"cell": {"a": 9.584, "b": 4.386, "c": 10.186, "beta": 107.97}, "sites": [["Rb", "2e", 0.2059, 0.25, 0.2641], ["Ag", "2e", 0.0609, 0.25, 0.5843], ["Sn", "2e", 0.6732, 0.25, 0.1379], ["Te", "2e", 0.1213, 0.25, 0.8758], ["Te", "2e", 0.5392, 0.25, 0.8419], ["Te", "2e", 0.7572, 0.25, 0.439]], "relaxed_in": "r²SCAN+rVV10", "starting_structure": "a calculated one from the Alexandria database"}, "ground_state": {"method": "r²SCAN+rVV10", "program": "dft", "energy_above_hull_meV_per_atom": 48, "magnetic_order": "none"}, "notes_on_the_results": {"notes": ["The plasma frequency is 0.82 eV along b, 0.43 at 3° from [101] and 0.20 along [10−1], with a root mean square of 0.55. On their own k-mesh, these sums have 0.056 states per eV and atom at the Fermi level.", "The resistivity times λ is 228 × 10⁻¹⁶ Ω m² along b, 691 at 2° from [101] and 3600 at 2° from [10−1], with a harmonic mean of 491. A product of over 999 isn't given as a value, since it is only rough, and the k-mesh's noise can make it far too low.", "A check of the slopes at some points suggests that the interpolation makes the plasma frequency about 4% too low.", "In this method it has few carriers, whose number rests on a slight overlap of the bands, so these figures are only rough."]}, "run_times": {"this_property": ["r²SCAN+rVV10 single point with band energies, 30 runs (12 atoms, 120 k-points): from 24 s (bands at 59 k-points) to 3.5 min (bands at 1,372 k-points) on 16 vCPUs (Intel Xeon), summing to 52 min.", "BoltzTraP2, band interpolation and Boltzmann transport, 5 runs (12 atoms, 4 bands): from 1 s (59 irreducible k-points) to 44 s (2,772 irreducible k-points) on 4 vCPUs (AMD EPYC), summing to 53 s.", "BoltzTraP2, band interpolation and Boltzmann transport, 2 runs (12 atoms, 4 bands): 2.5 min (7,844 irreducible k-points) and 13 min (16,469 irreducible k-points) on 32 vCPUs.", "Together these used 22 vCPU-hours."]}}